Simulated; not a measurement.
{"formula": "SrHgPaBr6", "space_group": "P-31c", "property": "relaxed structure and formation energy", "method": {"name": "r²SCAN+rVV10", "program": "dft", "known_error": "On compounds of Pa to Cm in our tests, with or without rVV10, it missed over 50 measured formation enthalpies by 0.07 to 0.08 eV per atom and 147 volumes by 2.2% on average. Its competing phases and elements may have used any of our builds. Put on one zero, their energies agreed within 0.13 meV per atom in nine of ten, but about one magnetic run in fifty ended in another state."}, "notes": ["A learned potential took the relaxation's first steps, and DFT finished it. No distortion of lower symmetry was looked for, except any that an order of spins or orbitals brings, so the crystal may be unstable against one.", "The values with spin–orbit coupling rest on a further run, with no atom moved and the spins started along c. All the others leave it out. With Pa to Cm we haven't tested the coupling's effect on the formation energy against measurement, and it can differ much between functionals and between programs.", "The hull is built from a list of measured and predicted phases of these elements, in the same method. Most of those were relaxed by a learned potential and then loosely by DFT, which in a few left the potential's cell as it was.", "In our tests the cohesive energies of Th to Cm missed by up to 1 eV per atom.", "Our list of phases has no other structure of this formula, so none was compared.", "Few compounds of Pa have been made, so a missing competing phase is likelier than usual.", "A partly filled 5f shell has several states in r²SCAN, and a calculation can end in one that is up to 0.1 eV per atom above the lowest, with another gap and another ranking of the magnetic orders.", "The moments on protactinium are the spins alone, without the orbital moment, which opposes the spin and is usually as large or larger. The real moments on protactinium, and their order, may be quite different, or they may vanish.", "Protactinium has no stable isotope, so this crystal is radioactive.", "With spin–orbit coupling a gap in r²SCAN+rVV10 is usually too narrow, so it needn't be nearer the real one than the gap without.", "r²SCAN+rVV10 can choose the wrong magnetic order, or give one to a crystal that really has none."], "caution": "Some of these results are doubtful; see the notes after them.", "values": {"formation_energy_eV_per_atom": -1.643, "energy_above_hull_meV_per_atom": 103, "cohesive_energy_eV_per_atom": 3.69, "band_gap_eV": 1.18, "gap_is_direct": false, "least_direct_gap_eV": 1.21, "density_g_per_cm3": 4.56, "volume_Å3_per_atom": 40.44, "magnetic_order": "ferromagnetic", "kind_of_order_is_decided_in_this_method": false, "net_moment_μB_per_formula_unit": 1.0, "formation_energy_with_spin_orbit_eV_per_atom": -1.629, "band_gap_with_spin_orbit_eV": 0.94, "dimensions_of_bonding": 3, "is_polar": false, "nearest_neighbours_Å": {"Pa–Br": 2.81, "Sr–Br": 3.05, "Hg–Br": 3.5}, "neighbours": {"Sr": "6 Br at 3.05 Å [SrBr₆ octahedron, angles 77 to 99°]", "Hg": "6 Br at 3.50 Å [HgBr₆ octahedron, angles 85 to 95°]", "Pa": "6 Br at 2.81 Å [PaBr₆ octahedron, angles 84 to 99°]", "Br": "1 Pa at 2.81 Å, 1 Sr at 3.05 Å and 1 Hg at 3.50 Å"}, "lowest_mixture_of_other_formulas": [{"formula": "PaBr4", "space_group": "I4_1/a", "share_of_atoms": 0.556, "formation_energy_eV_per_atom": -1.688, "structure_is_by_analogy": true}, {"formula": "SrBr2", "space_group": "P4/n", "share_of_atoms": 0.333, "formation_energy_eV_per_atom": -2.424, "structure_is_from": "the Materials Project"}, {"formula": "Hg", "share_of_atoms": 0.111}], "energy_above_that_mixture_meV_per_atom": 103}, "structure": {"cell": {"a": 7.751, "c": 13.992}, "sites": [["Sr", "2c", "1/3", "2/3", 0.25], ["Hg", "2b", 0, 0, 0], ["Pa", "2d", "2/3", "1/3", 0.25], ["Br", "12i", 0.0231, 0.3948, 0.6313]], "relaxed_in": "r²SCAN+rVV10", "before_relaxation": {"source": "a calculated one from the Alexandria database", "space_group": "P-31c", "cell": {"a": 7.727, "c": 17.902}, "sites": [["Sr", "2c", "1/3", "2/3", 0.25], ["Hg", "2b", 0, 0, 0], ["Pa", "2d", "2/3", "1/3", 0.25], ["Br", "12i", 0.0255, 0.3796, 0.6588]]}}, "notes_on_the_results": {"notes": ["The crystal's relaxation moved far from the starting structure.", "Through its 6 Br, Sr shares edges with 3 Pa, and corners with 6 Hg. Through its 6 Br, Hg shares corners with 6 Sr and 6 Pa. Through its 6 Br, Pa shares edges with 3 Sr, and corners with 6 Hg.", "The crystal's strongest bonds, judged by their lengths, formed layers before its relaxation, and now form a three-dimensional network. A bond that joins them, Hg–Br, has shortened from 4.02 to 3.50 Å.", "The formation energy is relative to fcc Sr (ferromagnetic in r²SCAN+rVV10, unlike the real metal; the moments lower that metal by about 8 meV per Sr atom), solid Hg, tetragonal Pa and solid Br₂.", "The PaBr₄ in the mixture lies 4 meV per atom below a measured form, which is in space group I4_1/amd (COD 1527192).", "The magnetic order is undecided, since the lowest states are too close to rank with confidence. The spins lie 7.8 Å or more apart and hardly couple, so they would be paramagnetic at all but the lowest temperatures.", "The band gap is indirect, from Γ to M. Both edges of the gap belong to the majority spin. The least direct gap within one spin lies at M. r²SCAN puts the filled 5f levels of protactinium too high and the empty ones too low, so the real gap may be much wider than r²SCAN's, as it was by 1.5 to 2 eV in our tests of three dioxides."]}, "run_times": {"relaxation_and_ground_state": ["The learned potential PET-MAD, first guess at the structure, which DFT may not use (18 atoms): 17 s on 4 vCPUs (AMD EPYC).", "r²SCAN+rVV10 single point, 4 runs (18 atoms): from 20 s (18 k-points, light settings) to 45 s (18 k-points, spin-polarised, light settings) on 4 vCPUs (Intel Xeon), summing to 2.2 min.", "r²SCAN+rVV10 single point, 11 runs (spin-polarised, light settings): from 13 s (18 atoms, 32 k-points) to 41 s (36 atoms, 24 k-points) on 16 vCPUs, summing to 5.0 min.", "r²SCAN+rVV10 relaxation, 4 runs (18 atoms, spin-polarised): from 19 s (18 k-points, 2 steps) to 63 s (12 k-points, 11 steps) on 16 vCPUs (Intel Xeon), summing to 2.6 min.", "r²SCAN+rVV10 single point with band energies, 3 runs (18 atoms, spin-polarised): from 16 s (75 k-points, bands at 23 k-points) to 44 s (75 k-points, bands at 31 k-points) on 16 vCPUs, summing to 91 s.", "r²SCAN+rVV10+SOC single point with band energies, 2 runs (18 atoms, 12 k-points): 43 s (bands at 12 k-points) and 55 s (with a search for the band edges over many further k-points) on 16 vCPUs (Intel Xeon).", "Together these used 3.0 vCPU-hours."]}}